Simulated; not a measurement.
{"formula": "Cs2UO2Br4", "space_group": "P2_1/c", "property": "refractive index and optical absorption", "method": {"name": "r²SCAN+rVV10 by independent particles, moved to HSE06's gap, without excitons, local fields, phonons or spin–orbit coupling", "program": "dft", "known_error": "In our tests on 54 crystals with direct gaps over 1.2 eV, it missed the refractive index measured below the gap by 3% on average, while Abbe numbers were about a quarter too high, and absorption near the edge was often only half the measured."}, "notes": ["The onsets share the error of HSE06's gap.", "Coordinates of k are in the reciprocal axes of the conventional cell.", "The remaining notes are on the crystal's structure and ground state.", "Where empty 5f levels set the gap, that in r²SCAN+rVV10 can be far narrower than a hybrid functional's, and we haven't tested it against measurement.", "With spin–orbit coupling a gap in r²SCAN+rVV10 is usually too narrow, so it needn't be nearer the real one than the gap without."], "caution": "Some of these results are doubtful; see the notes after them.", "structure": {"cell": {"a": 6.372, "b": 9.68, "c": 9.862, "beta": 104.24}, "sites": [["Cs", "4e", 0.3258, 0.1186, 0.6628], ["U", "2a", 0, 0, 0], ["O", "4e", 0.2134, 0.1002, 0.963], ["Br", "4e", 0.1571, 0.0602, 0.2869], ["Br", "4e", 0.2576, 0.7404, 0.5279]], "relaxed_in": "r²SCAN+rVV10", "starting_structure": "a measured one from the Crystallography Open Database"}, "values": {"refractive_index_at_long_wavelengths": 1.78, "electronic_permittivity": 3.18, "refractive_index_at_589_nm": 1.83, "refractive_index_at_589_nm_by_polarisation": {"at 17° from a": 1.79, "along b": 1.85, "at 31° from c": 1.85}, "birefringence_at_long_wavelengths": 0.041, "birefringence_at_589_nm": 0.062, "abbe_number": 19, "onset_of_direct_absorption_at_1_per_μm_eV": 3.61, "onset_above_band_gap_eV": 0.16, "onset_of_direct_absorption_at_10_per_μm_eV": 3.66, "direct_absorption_at_589_nm_per_μm": 0, "efficiency_of_an_ideal_solar_cell_0.5_μm_thick_by_direct_absorption_percent": 0.9}, "ground_state": {"method": "r²SCAN+rVV10", "program": "dft", "energy_above_hull_meV_per_atom": 0, "magnetic_order": "none"}, "notes_on_the_results": {"notes": ["Every transition is moved up by 1.29 eV, which makes the least direct gap 3.45 eV, as in HSE06. That is also its band gap.", "The transition across r²SCAN+rVV10's least direct gap, at the zone-boundary point k = (0.5, 0, 0), is forbidden or nearly so: its Kane energy 2|p|²/m is under 0.01 eV. No transition at that point up to 3.0 eV higher has a mean Kane energy of 1 eV.", "The polarisations' onsets lie close together: their spread, from where one reaches 1 per μm to where all do, is 0.02 eV.", "Up to 10 eV, the mean ε₂, smoothed, has peaks of 2.5 at 3.8 eV, 1.5 at 5.4 eV, 1.9 at 7.2 eV and 6.5 at 9.0 eV.", "With an empty 5f shell, the real absorption can begin far under HSE06's gap. UO₃'s begins about 1 eV under it (Wei et al., Chem. Sci. 16, 6744, 2025), and uranyl salts absorb from 2.5 eV (Skrodzki et al., Sci. Rep. 8, 11629, 2018), though our HSE06 gives UO₂F₂ a gap of 5.0 eV. If p, d or f levels of uranium form a band edge, spin–orbit coupling mixes them, which can brighten a weak or forbidden transition, though not one that parity forbids. r²SCAN+rVV10 misplaces the f levels of uranium, so the transitions from or to them are unreliable.", "Spin–orbit coupling, which is left out, narrows the least direct gap by 0.34 eV, and may move the onsets by as much. A solar cell's efficiency could be far from this one.", "A uranyl group also absorbs light from about 2.5 eV (Skrodzki et al., 2018, Sci. Rep. 8, 11629), by an excitation within the group, which a band gap leaves out."]}, "run_times": {"this_property": ["HSE06 single point with band energies (18 atoms, 20 k-points, bands at 6 k-points): 3.0 min on 32 vCPUs (AMD EPYC).", "r²SCAN+rVV10 single point with independent-particle optics, 2 runs (18 atoms, 36 k-points): 34 s (1 k-point for the optics, 60 empty bands) and 3.0 min (126 empty bands) on 16 vCPUs (AMD EPYC).", "Together these used 2.6 vCPU-hours."]}}